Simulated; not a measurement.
{"formula": "MgPdAuZn", "space_group": "Pmmm", "property": "relaxed structure and formation energy", "method": {"name": "r²SCAN", "program": "dft", "known_error": "On alloys and other crystals with few anions or none in our tests, it missed measured formation enthalpies by 0.05 eV per atom and volumes by 1.5% on average. Its competing phases and elements may have used any of our builds. Put on one zero, their energies agreed within 0.13 meV per atom in nine of ten, but about one magnetic run in fifty ended in another state."}, "notes": ["A learned potential took the relaxation's first steps, and DFT finished it. No distortion of lower symmetry was looked for, except any that an order of spins or orbitals brings, so the crystal may be unstable against one.", "The values with spin–orbit coupling rest on a further run, with no atom moved. All the others leave it out.", "The hull is built from a list of measured and predicted phases of these elements, in the same method. Most of those were relaxed by a learned potential and then loosely by DFT, which in a few left the potential's cell as it was.", "In our tests the cohesive energies of 22 transition metals missed by 0.4 eV per atom on average, and a compound carries its elements' errors in proportion.", "The states at the Fermi level are averaged over about 0.1 eV.", "Our list of phases has no other structure of this formula, so none was compared."], "structure": {"cell": {"a": 3.508, "b": 4.214, "c": 4.204}, "sites": [["Mg", "1a", 0, 0, 0], ["Pd", "1d", 0.5, 0, 0.5], ["Au", "1f", 0.5, 0.5, 0], ["Zn", "1g", 0, 0.5, 0.5]], "relaxed_in": "r²SCAN", "before_relaxation": {"source": "a calculated one from the Alexandria database", "space_group": "Pmmm", "cell": {"a": 3.586, "b": 4.227, "c": 4.234}, "sites": [["Mg", "1a", 0, 0, 0], ["Pd", "1d", 0.5, 0, 0.5], ["Au", "1f", 0.5, 0.5, 0], ["Zn", "1g", 0, 0.5, 0.5]]}}, "values": {"formation_energy_eV_per_atom": -0.543, "energy_above_hull_meV_per_atom": 60, "cohesive_energy_eV_per_atom": 3.22, "band_gap_eV": 0.0, "states_at_fermi_level_per_eV_per_atom": 0.32, "unenhanced_sommerfeld_coefficient_mJ_per_K2_per_mol_of_atoms": 0.75, "density_g_per_cm3": 10.5, "volume_Å3_per_atom": 15.54, "magnetic_order": "none", "formation_energy_with_spin_orbit_eV_per_atom": -0.548, "band_gap_with_spin_orbit_eV": 0.0, "states_at_fermi_level_with_spin_orbit_per_eV_per_atom": 0.33, "dimensions_of_bonding": 3, "is_polar": false, "nearest_neighbours_Å": {"Au–Zn": 2.74, "Mg–Pd": 2.74}, "neighbours": {"Mg": "4 Pd at 2.74 Å, 4 Au at 2.74 Å and 4 Zn at 2.98 Å [cuboctahedron]", "Pd": "4 Mg at 2.74 Å, 4 Zn at 2.74 Å and 4 Au at 2.98 Å [cuboctahedron]", "Au": "4 Zn at 2.74 Å, 4 Mg at 2.74 Å and 4 Pd at 2.98 Å [cuboctahedron]", "Zn": "4 Au at 2.74 Å, 4 Pd at 2.74 Å and 4 Mg at 2.98 Å [cuboctahedron]"}, "shortest_distances_of_other_pairs_Å": {"Mg–Mg": 3.51, "Pd–Pd": 3.51, "Au–Au": 3.51, "Zn–Zn": 3.51}, "lowest_mixture_of_other_formulas": [{"formula": "MgAu", "space_group": "Pm-3m", "share_of_atoms": 0.5, "formation_energy_eV_per_atom": -0.61, "structure_is_from": "the Materials Project"}, {"formula": "PdZn", "space_group": "P4/mmm", "share_of_atoms": 0.5, "formation_energy_eV_per_atom": -0.596, "structure_is_from": "the Materials Project"}], "energy_above_that_mixture_meV_per_atom": 60}, "notes_on_the_results": {"notes": ["The formation energy is relative to hcp Mg, fcc Pd (ferromagnetic in r²SCAN, unlike the real metal; the moments lower that metal by about 10 meV per Pd atom), fcc Au and hcp Zn.", "No lower state came from starting with parallel spins."]}, "run_times": {"relaxation_and_ground_state": ["The learned potential PET-MAD, first guess at the structure, which DFT may not use (4 atoms): 11 s on 4 vCPUs (AMD EPYC).", "r²SCAN single point, 4 runs (4 atoms): from 7 s (490 k-points, light settings) to 11 s (490 k-points, spin-polarised, light settings) on 4 vCPUs (Intel Xeon), summing to 36 s.", "r²SCAN relaxation (4 atoms, 588 k-points, 6 steps): 12 s on 4 vCPUs (Intel Xeon).", "r²SCAN relaxation (4 atoms, 3,146 k-points, 6 steps): 15 s on 16 vCPUs (Intel Xeon).", "r²SCAN single point with band energies (4 atoms, 686 k-points, bands at 534 k-points): 17 s on 4 vCPUs (Intel Xeon).", "r²SCAN single point with density of states (4 atoms, 2,304 k-points): 28 s on 4 vCPUs (Intel Xeon).", "r²SCAN+SOC single point with density of states (4 atoms, 2,304 k-points): 25 s on 16 vCPUs (Intel Xeon).", "Together these used 18 vCPU-minutes."]}}